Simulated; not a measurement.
{"material": "amorphous SiO₂/largely crystalline HfO₂ with an oxide layer of 75% B and 25% Pm", "family": "dipole layers between amorphous silica and largely crystalline hafnia", "design": {"dopant": "B", "codopant": "Pm", "share": 25}, "added_cations_1e14_per_cm2": {"B": 5.44, "Pm": 1.81}, "method": "Learned potentials made this structure. NEP89 quenched the two films, and PET-MAD relaxed them, and then, with every mass set to 25 u, melted the middle of the stack at 5000 K, held it at 3200 K for 4.5 ps, cooled it to 1400 K in 9 ps and then to 100 K, and relaxed it. r²SCAN in our DFT code at 500 eV (PAW, Γ point, dipole correction) then relaxed it for up to 12 steps, towards 0.12 eV/Å. Atoms tagged 0 stayed where the potentials put them, and those tagged 2 moved as one body. The undoped stacks' and crystalline oxides' values were calculated beforehand in our DFT code, with the same PAW files. A threshold shift is the vacuum step of a blank, which is the same stack with a layer of HfO₂, less this stack's. The learned potential is poor for open 4f shells, so it melted La in place of Pm, and only the DFT relaxation tells the two apart. There Pm is trivalent, with its 4f electrons held in the core, so their levels are left out of the gap.", "check_against_measurements": "This method missed its check: for six elements, differences between mean shifts were 0.32 V off, where 0.25 was allowed and predicting no change gives 0.44. That supports a large change's direction, and not its size. The other quantities are unchecked. No measured shift was compared for B. No measured shift was compared for Pm.", "limits": "There is no silicon channel, gate metal or fixed charge, and the layer was put at the interface by hand. The potentials have no explicit long-range electrostatics. PET-MAD's energies favour large dipoles more than r²SCAN's do, so it probably exaggerates differences between layers. The slab's free faces can set its gap. The melt's height is fixed by an assumed volume for each oxide, which the added thickness mostly repeats.", "note": "This is one small glass. Its step scatters from glass to glass by 0.6 to 1.2 V, depending on the layer, so only the mean of many is a prediction. A state's shares are as our DFT code divides it among the atoms, and another division would give other shares.", "caution": "Some of these results are doubtful; see the notes after them.", "zero_of_the_shifts": "The blank only adds HfO₂ to HfO₂, which should shift nothing, yet its vacuum step lies 0.26 ± 0.05 V from that of the stack with no layer, for an unknown cause. So the zero of these shifts is unsure by about that much, and those from the blank were mostly more negative than the measured ones.", "threshold_shift_of_all_cells_V": {"mean": -0.311, "standard_error": 0.077, "cells": 128, "mean_from_the_stack_with_no_layer": -0.047}, "r2SCAN": {"vacuum_step_hafnia_less_silica_eV": 1.677, "slab_gap_eV": 2.181, "highest_filled_state_shares": {"O": 0.94, "Si": 0.0, "Hf": 0.03, "B": 0.02, "Pm": 0.01}, "lowest_empty_state_shares": {"O": 0.63, "Si": 0.37, "Hf": 0.0, "B": 0.0, "Pm": 0.0}, "threshold_shift_V": -3.285, "largest_force_left_eV_per_angstrom": 0.159, "dopants": {"B": {"effective_coordination_number": 2.8, "oxygen_bond_angstrom": 1.349, "share_of_its_oxygens_on_Si": 0.13, "share_of_its_oxygens_on_Hf": 0.6}, "Pm": {"effective_coordination_number": 4.34, "oxygen_bond_angstrom": 2.282, "share_of_its_oxygens_on_Si": 0.33, "share_of_its_oxygens_on_Hf": 0.44}}, "Si_O_Si_bridges": 45, "oxygens_on_one_Si": 5, "O_O_bonds": 0}, "structure_from_the_learned_potentials": {"cell_angstrom": [10.5, 10.5, 29.0], "elements": "O O O Si O Si O Si O O O Si Si O Si O Si O O Si O O O Si Si O O O Si Si O Si O Si O Si O Si O Si O O Si O Si O O O O Si O O O O O O O O O O Si O Si O Si O O O O O Si O Hf Hf O Hf O O O O O O Hf O Hf Hf O Hf O Hf O O O O O Hf Hf Hf O O Hf O Hf O O O O Hf Hf O O O Hf O O O Hf O O Hf O O O Hf O O O O O O Hf O Hf O O O Hf O O Hf O O Hf O O B B B Pm O B Pm O O O O B O O B O O O O", "tags": "11101001101000111110100100000011100101010110010010110101001111001000111022211212212212111122111211121212112121212212112221222121211121221212122111111111111111111111", "positions_angstrom": [[2.998, 5.645, 10.012], [4.074, 1.624, 12.228], [4.465, 0.208, 9.849], [3.048, 6.274, 8.561], [2.217, 7.313, 11.888], [3.704, 4.766, 6.096], [3.866, 1.414, 7.606], [4.42, 0.259, 11.541], [0.525, 9.314, 12.241], [5.513, 8.206, 5.481], [7.035, 5.091, 12.293], [8.765, 9.824, 6.414], [5.03, 0.634, 8.423], [2.208, 0.648, 5.658], [1.974, 8.853, 11.58], [5.894, 10.088, 11.872], [5.568, 8.053, 8.612], [8.314, 8.802, 11.657], [8.606, 1.546, 9.846], [8.962, 6.721, 6.605], [3.805, 3.008, 14.911], [8.94, 5.704, 7.885], [10.147, 10.12, 5.57], [2.072, 6.056, 12.964], [7.987, 1.631, 8.401], [7.657, 6.452, 5.635], [0.04, 3.918, 9.042], [5.44, 9.821, 7.532], [5.764, 9.775, 5.925], [8.961, 4.293, 8.682], [3.935, 10.153, 17.743], [6.717, 8.778, 11.428], [0.982, 1.333, 9.385], [3.611, 1.467, 6.006], [2.461, 5.691, 5.493], [6.606, 6.344, 13.218], [8.666, 0.412, 7.604], [8.855, 1.997, 11.374], [1.766, 6.825, 7.74], [0.862, 10.217, 9.226], [6.324, 6.992, 7.679], [7.794, 4.413, 9.857], [3.448, 4.344, 10.902], [6.371, 1.542, 8.474], [6.106, 6.777, 6.073], [9.165, 0.644, 12.186], [8.414, 3.063, 7.752], [5.112, 5.533, 5.67], [1.928, 9.264, 10.0], [1.471, 6.856, 6.131], [6.44, 8.629, 9.776], [9.954, 9.771, 9.913], [4.819, 0.511, 5.33], [2.937, 4.772, 12.37], [8.879, 8.308, 7.01], [5.106, 4.05, 10.759], [3.632, 4.993, 7.717], [3.628, 3.132, 5.684], [0.558, 5.807, 13.308], [10.301, 2.787, 11.332], [9.62, 9.738, 11.514], [6.166, 7.452, 12.082], [1.202, 9.896, 6.076], [1.726, 8.403, 5.596], [6.756, 4.06, 11.122], [1.096, 9.805, 7.68], [4.09, 7.516, 8.76], [7.354, 10.024, 5.597], [7.444, 2.697, 11.755], [2.362, 3.221, 10.372], [0.82, 2.833, 10.036], [10.402, 6.494, 5.863], [4.128, 9.415, 23.236], [9.385, 9.41, 23.249], [5.275, 0.662, 23.67], [2.922, 9.512, 19.543], [1.738, 4.236, 19.984], [0.349, 2.41, 21.852], [0.161, 8.017, 16.148], [5.6, 5.914, 21.852], [5.271, 4.165, 23.666], [6.636, 9.468, 18.199], [4.124, 5.912, 23.236], [8.131, 2.41, 21.666], [5.649, 0.752, 18.531], [1.466, 0.662, 22.134], [7.008, 4.174, 19.996], [0.406, 7.56, 18.376], [2.918, 6.513, 14.284], [8.365, 5.867, 19.503], [0.352, 9.412, 21.853], [8.126, 5.914, 21.665], [1.727, 0.74, 19.941], [1.733, 5.969, 18.051], [4.181, 10.143, 15.385], [1.461, 7.661, 22.13], [5.734, 7.499, 18.145], [3.108, 2.452, 19.571], [9.515, 7.631, 19.861], [2.835, 0.667, 23.609], [0.632, 0.817, 17.792], [0.028, 7.656, 23.664], [3.141, 5.941, 19.514], [5.27, 7.662, 23.667], [1.373, 9.384, 18.205], [5.713, 4.048, 16.167], [8.089, 0.662, 23.627], [5.696, 4.14, 18.314], [4.125, 2.412, 23.238], [5.183, 8.146, 16.352], [2.874, 5.909, 21.647], [9.481, 0.668, 19.13], [1.462, 4.16, 22.131], [2.88, 9.423, 21.649], [7.758, 6.725, 14.218], [5.606, 9.415, 21.857], [8.358, 2.326, 19.559], [7.02, 5.874, 18.005], [2.831, 4.163, 23.605], [9.383, 2.408, 23.248], [0.346, 5.909, 21.848], [7.06, 0.641, 20.078], [8.086, 7.663, 23.622], [6.716, 4.163, 22.148], [0.028, 4.159, 23.666], [9.521, 3.98, 19.503], [2.878, 2.41, 21.648], [4.512, 5.819, 17.996], [2.832, 7.664, 23.599], [1.748, 2.552, 18.092], [8.245, 9.34, 19.468], [0.493, 4.347, 16.044], [9.38, 5.908, 23.247], [4.211, 7.864, 19.432], [8.085, 4.161, 23.622], [8.135, 9.42, 21.666], [0.548, 4.246, 18.162], [0.032, 0.659, 23.669], [1.762, 7.648, 20.027], [6.72, 0.663, 22.151], [4.503, 2.402, 18.042], [5.605, 2.412, 21.858], [6.715, 7.663, 22.148], [4.269, 4.173, 19.827], [9.698, 5.91, 17.892], [4.756, 3.552, 15.518], [3.424, 10.482, 16.516], [0.136, 3.015, 15.848], [9.762, 6.143, 15.128], [4.305, 0.66, 19.986], [9.958, 9.132, 16.575], [2.39, 1.434, 14.017], [4.528, 8.218, 14.118], [5.179, 5.94, 13.908], [2.279, 0.636, 16.307], [9.192, 8.79, 17.704], [4.682, 8.83, 15.324], [7.005, 2.335, 18.126], [10.04, 2.515, 17.036], [4.225, 6.873, 14.142], [10.151, 10.404, 16.249], [3.207, 9.766, 12.112], [6.993, 7.61, 19.947], [0.466, 2.343, 14.742]]}, "structure_after_r2SCAN": {"cell_angstrom": [10.5, 10.5, 29.0], "elements": "O O O Si O Si O Si O O O Si Si O Si O Si O O Si O O O Si Si O O O Si Si O Si O Si O Si O Si O Si O O Si O Si O O O O Si O O O O O O O O O O Si O Si O Si O O O O O Si O Hf Hf O Hf O O O O O O Hf O Hf Hf O Hf O Hf O O O O O Hf Hf Hf O O Hf O Hf O O O O Hf Hf O O O Hf O O O Hf O O Hf O O O Hf O O O O O O Hf O Hf O O O Hf O O Hf O O Hf O O B B B Pm O B Pm O O O O B O O B O O O O", "tags": "11101001101000111110100100000011100101010110010010110101001111001000111022211212212212111122111211121212112121212212112221222121211121221212122111111111111111111111", "positions_angstrom": [[2.977, 5.667, 10.013], [4.329, 1.786, 12.106], [4.496, 0.201, 9.844], [3.048, 6.274, 8.561], [2.522, 7.462, 11.943], [3.704, 4.766, 6.096], [3.866, 1.414, 7.606], [4.523, 0.345, 11.531], [0.593, 9.3, 12.217], [5.513, 8.206, 5.481], [7.038, 5.145, 12.345], [8.765, 9.824, 6.414], [5.03, 0.634, 8.423], [2.208, 0.648, 5.658], [2.096, 8.963, 11.627], [5.977, 10.137, 11.843], [5.578, 8.014, 8.659], [8.394, 8.83, 11.586], [8.585, 1.552, 9.854], [8.962, 6.721, 6.605], [4.85, 3.354, 14.762], [8.94, 5.704, 7.885], [10.147, 10.12, 5.57], [2.292, 6.217, 13.036], [7.987, 1.631, 8.401], [7.657, 6.452, 5.635], [0.04, 3.918, 9.042], [5.44, 9.821, 7.532], [5.764, 9.775, 5.925], [8.961, 4.293, 8.682], [4.819, 10.627, 17.632], [6.794, 8.806, 11.46], [1.06, 1.385, 9.349], [3.611, 1.467, 6.006], [2.461, 5.691, 5.493], [6.877, 6.436, 13.326], [8.666, 0.412, 7.604], [8.874, 2.013, 11.379], [1.766, 6.825, 7.74], [0.942, 10.26, 9.236], [6.324, 6.992, 7.679], [7.814, 4.444, 9.868], [3.494, 4.4, 10.928], [6.371, 1.542, 8.474], [6.106, 6.777, 6.073], [9.203, 0.658, 12.183], [8.414, 3.063, 7.752], [5.112, 5.533, 5.67], [2.02, 9.335, 10.021], [1.471, 6.856, 6.131], [6.446, 8.569, 9.819], [10.031, 9.84, 9.909], [4.819, 0.511, 5.33], [3.063, 4.866, 12.405], [8.879, 8.308, 7.01], [5.151, 4.145, 10.732], [3.632, 4.993, 7.717], [3.628, 3.132, 5.684], [0.76, 6.113, 13.358], [10.315, 2.796, 11.312], [9.702, 9.764, 11.51], [6.293, 7.528, 12.223], [1.202, 9.896, 6.076], [1.726, 8.403, 5.596], [6.792, 4.12, 11.167], [1.096, 9.805, 7.68], [4.09, 7.516, 8.76], [7.354, 10.024, 5.597], [7.489, 2.75, 11.777], [2.381, 3.277, 10.423], [0.853, 2.865, 10.048], [10.402, 6.494, 5.863], [4.959, 9.995, 23.137], [10.216, 9.99, 23.15], [6.106, 1.242, 23.571], [3.751, 10.061, 19.444], [2.556, 4.818, 19.877], [1.18, 2.99, 21.753], [0.748, 8.518, 15.908], [6.431, 6.494, 21.752], [6.102, 4.745, 23.567], [7.465, 10.039, 18.096], [4.955, 6.491, 23.137], [8.962, 2.99, 21.566], [6.473, 1.32, 18.442], [2.297, 1.242, 22.035], [7.822, 4.767, 19.889], [1.214, 8.139, 18.287], [3.197, 6.56, 14.335], [9.156, 6.466, 19.416], [1.183, 9.992, 21.754], [8.957, 6.494, 21.566], [2.544, 1.297, 19.794], [2.526, 6.54, 17.948], [4.813, 10.502, 15.247], [2.292, 8.241, 22.031], [6.542, 8.081, 18.027], [3.913, 3.028, 19.46], [10.345, 8.221, 19.776], [3.666, 1.247, 23.51], [1.442, 1.374, 17.737], [0.859, 8.236, 23.565], [3.949, 6.505, 19.411], [6.102, 8.242, 23.568], [2.229, 9.917, 18.057], [6.642, 4.507, 16.088], [8.92, 1.242, 23.528], [6.509, 4.709, 18.231], [4.956, 2.991, 23.139], [6.072, 8.628, 16.156], [3.705, 6.488, 21.548], [10.305, 1.241, 19.067], [2.293, 4.74, 22.032], [3.711, 10.003, 21.55], [8.187, 6.798, 14.111], [6.437, 9.995, 21.758], [9.18, 2.904, 19.469], [7.832, 6.46, 17.877], [3.662, 4.743, 23.506], [10.214, 2.988, 23.149], [1.177, 6.489, 21.749], [7.88, 1.217, 19.975], [8.917, 8.242, 23.523], [7.547, 4.742, 22.048], [0.859, 4.739, 23.567], [10.331, 4.568, 19.414], [3.709, 2.99, 21.549], [5.32, 6.384, 17.886], [3.663, 8.244, 23.5], [2.529, 3.149, 17.986], [9.067, 9.924, 19.378], [1.051, 4.934, 15.965], [10.211, 6.488, 23.148], [5.032, 8.422, 19.33], [8.916, 4.741, 23.522], [8.966, 10.0, 21.567], [1.331, 4.831, 18.08], [0.863, 1.239, 23.57], [2.577, 8.224, 19.919], [7.551, 1.243, 22.052], [5.307, 2.965, 17.936], [6.436, 2.992, 21.759], [7.546, 8.243, 22.049], [5.085, 4.74, 19.725], [10.477, 6.513, 17.807], [5.721, 3.97, 15.421], [4.245, 10.956, 16.441], [0.845, 3.57, 15.794], [10.167, 6.629, 15.247], [5.113, 1.224, 19.872], [10.738, 9.686, 16.429], [3.177, 1.998, 14.162], [4.623, 8.403, 14.291], [5.527, 6.183, 14.208], [3.16, 1.234, 16.32], [10.036, 9.408, 17.625], [5.243, 9.15, 15.257], [7.817, 2.905, 18.05], [10.798, 3.034, 16.978], [4.471, 7.039, 14.306], [11.042, 10.947, 16.132], [3.26, 9.976, 12.133], [7.811, 8.176, 19.829], [1.279, 2.909, 14.715]]}, "notes_on_the_results": {"known_limit": "Where our DFT code holds a lanthanide's 4f shell in the core, it uses pslibrary's PAW files with an added f projector. That projector was set by agreement with VASP, so a repeat in VASP isn't wholly independent. "}, "run_times": ["melt and quench of 2 cells with the learned potential PET-MAD, 64 runs (164 atoms): 3,337 to 7,454 s each on 4 vCPUs (AMD EPYC).", "r²SCAN relaxation in our DFT code, 128 runs (164 atoms): 127 to 736 s each on 16 vCPUs (AMD EPYC, Intel Xeon).", "HSE06 single point in our DFT code, 4 runs (164 atoms): 388 to 731 s each on 16 vCPUs (AMD EPYC, Intel Xeon)."]}